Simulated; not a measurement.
{"formula": "C4H6CdN8S2", "space_group": "P2_1/c", "property": "Bader charges", "method": {"name": "r²SCAN+rVV10, with Bader's analysis of the density", "program": "our DFT code", "known_error": "In our tests on over 100 crystals, our DFT code's and VASP's mean charges of an element differed by 0.01 e in the median, and by about 0.3 e at most, in perchlorates, where our DFT code's match a calculation with all the electrons."}, "notes": ["Sites are numbered by element in the order of the structure's list, and are given only where an element's atoms differ by 0.05 e or more.", "A Bader charge is not an oxidation state: in a salt it's usually smaller, and in an alloy it also counts how the atoms share the space.", "Our own script averages the atoms' charges, and gives any maximum of the density on a bond between two like atoms of a non-metal or metalloid to those atoms.", "The remaining notes are on the crystal's structure and ground state.", "The gap in r²SCAN+rVV10 is typically 20 to 30% too narrow, by our tests."], "values": {"mean_charges_e": {"Cd": 1.14, "C": 0.56, "N": -0.45, "H": 0.09, "S": -0.16}, "charges_of_unlike_sites_e": {"C1": 0.81, "C2": 0.31, "N1": -0.74, "N2": -0.1, "N3": -0.85, "N4": -0.11}, "mean_basin_volumes_Å3": {"Cd": 16.3, "C": 8.1, "N": 12.1, "H": 5.9, "S": 25.2}}, "structure": {"cell": {"a": 11.32, "b": 5.297, "c": 7.716, "beta": 92.51}, "sites": [["Cd", "2a", 0, 0, 0], ["C", "4e", 0.1949, -0.0041, 0.6405], ["C", "4e", 0.3936, 0.6979, 0.2219], ["N", "4e", 0.1637, 0.2036, 0.5511], ["N", "4e", 0.2635, 0.1956, 0.9929], ["N", "4e", 0.3136, 0.5231, 0.1333], ["N", "4e", 0.3543, 0.1708, 0.5415], ["H", "4e", 0.354, 0.6152, 0.7188], ["H", "4e", 0.4087, 0.6374, 0.3562], ["H", "4e", 0.4761, 0.6973, 0.1547], ["S", "4e", 0.1106, 0.7227, 0.2434]], "relaxed_in": "r²SCAN+rVV10", "starting_structure": "a measured one from the Crystallography Open Database"}, "ground_state": {"method": "r²SCAN+rVV10", "program": "our DFT code", "energy_above_hull_meV_per_atom": 290, "magnetic_order": "none"}, "run_times": {"this_property": ["Our DFT code, r²SCAN+rVV10 single point with Bader charges (42 atoms, 105 k-points): 22 s on 16 vCPUs (AMD EPYC)."]}}